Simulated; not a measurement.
{"formula": "AgS", "space_group": "Cmcm", "property": "optical response and colour of a metal", "method": {"name": "r²SCAN", "program": "dft", "known_error": "In our tests on 21 metals, its reflectance near 633 nm missed the measured one by 4 percentage points in the median, but by 19 to 28 in copper, TiN and AuAl₂, and in an earlier test by 38 in VN."}, "notes": ["The spectrum is that of independent particles, without local fields or spin–orbit coupling. The free electrons' damping isn't calculated, but taken as 0.1 eV. The transitions between bands are smeared by 0.1 eV, and their lifetimes, which would smooth peaks and dips, are left out.", "A reflectance is a flat surface's at normal incidence, and the colour is that of its mirror reflection in daylight. They and ε are means over polarisations. The film is free-standing and has that mean ε, and the sunlight is AM1.5G. The sphere is far smaller than the wavelength, and a value for a range is a mean over photon energy. The dip is the lowest clear local minimum from 390 to 750 nm, and its place is only rough.", "r²SCAN puts the filled d bands of Ag too high, so any transitions from them begin too low, in a true metal by some tenths of an eV.", "The lowest plasmon is taken as the first energy at which ε₁ rises through zero with an ε₂ under 2, or under 5 if that zero is sharp. The strongest peak of energy loss can lie far higher."], "values": {"unscreened_plasma_energy_of_free_electrons_eV": 3.08, "least_unscreened_plasma_energy_over_polarisations_eV": 0.89, "polarisation_of_plasmon_and_onset": "along a", "lowest_plasmon_eV": 1.81, "interband_onset_eV": null, "width_of_clear_window_above_plasmon_eV": 0.0, "reflectance_percent": {"450 nm": 17, "550 nm": 11, "633 nm": 18, "650 nm": 18}, "permittivity_at_633_nm": {"ε1": 4.4, "ε2": 3.7}, "dip_in_reflectance": {"wavelength_nm": 530, "reflectance_percent": 10}, "interband_ε2": {"0.5 eV": 18, "0.75 eV": 3.8, "1 eV": 0.97, "1.25 eV": 0.48, "1.5 eV": 0.7, "2 eV": 3.9, "3 eV": 3.5, "5 eV": 4.2}, "colour_CIELAB": {"L*": 43, "a*": 15, "b*": -8, "C*": 17}, "sunlight_absorbed_by_an_opaque_piece_percent": 63, "daylight_through_a_10_nm_film_percent": 76, "width_of_hyperbolic_range_eV": 0.85, "absorption_of_a_small_sphere_in_water_um2_per_um3": {"400 to 700 nm": 8.9, "700 to 1350 nm": 22}, "mean_interband_ε2_from_800_to_2500_nm": 3.1}, "structure": {"cell": {"a": 4.138, "b": 7.286, "c": 17.483}, "sites": [["Ag", "4c", 0, 0.0917, 0.25], ["Ag", "8f", 0, 0.1579, 0.606], ["S", "4c", 0, 0.7609, 0.25], ["S", "8f", 0, 0.4935, 0.5589]], "relaxed_in": "r²SCAN", "starting_structure": "a guess, made by putting other elements into another crystal's structure, and relaxing or resizing it with learned potentials"}, "ground_state": {"method": "r²SCAN", "program": "dft", "energy_above_hull_meV_per_atom": 37, "magnetic_order": "none"}, "notes_on_the_results": {"notes": ["The free electrons' plasma energy is 3.08 eV (3.7 along a, 3.7 along b and 0.9 along c). The plasmon is given for light polarised along a, where the crystal conducts best. With the transitions between bands, the lowest plasmon lies at 1.81 eV, where that polarisation's ε₁ rises through zero and ε₂, with the free electrons' part, is 1.4. By axis, the lowest plasmons are: 1.81 eV along a, 1.56 eV along b and none under 8 eV (a zero at 0.18 eV is too damped) along c.", "Up to 8 eV, the mean ε₂ of the transitions between bands has local peaks of 4.1 at 2.0 eV, 4.0 at 3.2 eV, 5.6 at 4.6 eV and 5.8 at 6.0 eV. For light polarised along a, the ε₂ of the transitions between bands is already over 1 at 0.3 eV, the lowest energy that is looked at, so no onset is given. But it falls under 1 higher up. Counting only energies below 5 eV, it stays there longest from 1.06 eV, and that stretch ends at 1.61 eV. It is over 1 at the plasmon, so no clear window, in which it would stay under 1, opens there.", "At 633 nm, by axis, ε is 0.68 + 1.3i along a, 1.7 + 1.9i along b and 11 + 7.9i along c. Depending on the polarisation, it reflects 9% along a, 10% along b and 35% along c, a contrast of 26 points.", "Between 0.5 and 5 eV, a small sphere of it in water absorbs with its most prominent peak at 1.32 eV, where its cross-section for each volume is 75 μm² per μm³ and ε is −3.4 + 0.78i for the polarisation that absorbs most. The sphere's plasmon needs ε₁ near −3.5 and a small ε₂.", "From 0.73 eV to 1.58 eV the crystal is hyperbolic: ε₁ is negative for one polarisation and positive for another, and in both larger in size than ε₂. The loss matters least at 1.12 eV, where ε is −9.7 + 1.8i along a, −7.9 + 1.2i along b and 6.9 + 0.95i along c. Its lower end is set by the positive ε₁, and just beyond it ε is 2.2 + 2.5i along c. Its upper end is set by the negative ε₁, and just beyond it ε is −1.3 + 1.3i along a."]}, "run_times": {"this_property": ["r²SCAN single point with independent-particle optics (12 atoms, 324 k-points, 151 bands, k·p interpolation between the k-points): 3.6 min on 4 vCPUs (Intel Xeon)."]}}